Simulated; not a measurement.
{"formula": "Mn4Co3Rh", "space_group": "I4/mmm", "property": "optical response and colour of a metal", "method": {"name": "r²SCAN", "program": "dft", "known_error": "In our tests on 21 metals, its reflectance near 633 nm missed the measured one by 4 percentage points in the median, but by 19 to 28 in copper, TiN and AuAl₂, and in an earlier test by 38 in VN."}, "notes": ["The spectrum is that of independent particles, without local fields or spin–orbit coupling. The free electrons' damping isn't calculated, but taken as 0.1 eV. The transitions between bands are smeared by 0.1 eV, and their lifetimes, which would smooth peaks and dips, are left out.", "A reflectance is a flat surface's at normal incidence, and the colour is that of its mirror reflection in daylight. They and ε are means over polarisations. The film is free-standing and has that mean ε, and the sunlight is AM1.5G. The sphere is far smaller than the wavelength, and a value for a range is a mean over photon energy. The dip is the lowest clear local minimum from 390 to 750 nm, and its place is only rough.", "These are the figures of the magnetic order that is given, and can change much with that order. The plasma energy and colour can be far off if the moments are false.", "The lowest plasmon is taken as the first energy at which ε₁ rises through zero with an ε₂ under 2, or under 5 if that zero is sharp. The strongest peak of energy loss can lie far higher. Over 8 eV ε₁ often grazes zero, so the plasmon can be many eV wide, and another zero could have counted. Its energy hasn't been tested against measurement.", "The remaining notes are on the crystal's structure and ground state.", "r²SCAN puts the magnetic metals Cr, Fe and Co too low in energy beside many of their compounds, so one that has been made can seem unstable, most of all where that element is among its competing phases.", "r²SCAN can give a metal moments that are too large, or that the real one lacks, and can choose the wrong order.", "r²SCAN's large moments on Mn made several metals' volumes over 5% too large in our tests."], "structure": {"cell": {"a": 4.085, "c": 11.617}, "sites": [["Mn", "8g", 0, 0.5, 0.1292], ["Co", "2a", 0, 0, 0], ["Co", "4e", 0, 0, 0.2497], ["Rh", "2b", 0, 0, 0.5]], "relaxed_in": "r²SCAN", "starting_structure": "a calculated one from the Alexandria database"}, "values": {"unscreened_plasma_energy_of_free_electrons_eV": 4.43, "least_unscreened_plasma_energy_over_polarisations_eV": 4.36, "polarisation_of_plasmon_and_onset": "none, as they are those of the mean ε", "lowest_plasmon_eV": 9.24, "interband_onset_eV": null, "reflectance_percent": {"450 nm": 56, "550 nm": 49, "633 nm": 45, "650 nm": 44}, "permittivity_at_633_nm": {"ε1": 10, "ε2": 16}, "dip_in_reflectance": {"wavelength_nm": 740, "reflectance_percent": 40}, "interband_ε2": {"0.5 eV": 62, "0.75 eV": 28, "1 eV": 20, "1.25 eV": 15, "1.5 eV": 11, "2 eV": 17, "3 eV": 23, "5 eV": 7.1}, "colour_CIELAB": {"L*": 76, "a*": -2, "b*": -6, "C*": 7}, "sunlight_absorbed_by_an_opaque_piece_percent": 42, "daylight_through_a_10_nm_film_percent": 21, "width_of_hyperbolic_range_eV": 0.0, "absorption_of_a_small_sphere_in_water_um2_per_um3": {"400 to 700 nm": 9.6, "700 to 1350 nm": 8.1}, "mean_interband_ε2_from_800_to_2500_nm": 23}, "ground_state": {"method": "r²SCAN", "program": "dft", "energy_above_hull_meV_per_atom": 78, "magnetic_order": "ferromagnetic"}, "notes_on_the_results": {"notes": ["The free electrons' plasma energy is 4.43 eV (4.5 across c and 4.4 along c). The mean ε₁ first rises through zero at 1.54 eV, but with an ε₂ of 11 that is too damped to count as a plasmon. The lowest zero that is sharp, or has little loss, is the plasmon at 9.24 eV.", "Up to 8 eV, the mean ε₂ of the transitions between bands has a local peak of 26 at 2.6 eV. It is already over 1 at 0.3 eV, the lowest energy that is looked at, so no onset is given. A clear window, in which it stays under 1 just above the plasmon, is looked for only where the plasmon lies under 5 eV.", "At 633 nm, depending on the polarisation, it reflects 46% across c and 43% along c, a contrast of 3 points.", "Between 0.5 and 5 eV, a small sphere of it in water absorbs with its most prominent peak at 1.51 eV, where its cross-section for each volume is 13 μm² per μm³ and ε is −0.92 + 11i for the polarisation that absorbs most. By 5 eV that cross-section has risen further, to 71. The sphere's plasmon needs ε₁ near −3.5 and a small ε₂.", "From 2.79 eV to 3.07 eV, ε₁ is negative for one polarisation and positive for another. But to count as hyperbolic it has to be larger in size than ε₂ in both, and no such range is 0.05 eV wide. Within that stretch it comes nearest at 2.87 eV, where ε is 1.9 + 22i across c and −2.2 + 26i along c."]}, "run_times": {"this_property": ["r²SCAN single point with independent-particle optics (8 atoms, 864 k-points, 146 bands, k·p interpolation between the k-points, spin-polarised): 3.8 min on 4 vCPUs (AMD EPYC)."]}}